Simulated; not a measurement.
{"series": "the reactions of one O vacancy (at O238, a vacancy of O) in a stack of amorphous HfO₂ on amorphous InGa₃Zn₂O₈, by the reagent", "what_changes": "the reagent", "about": "These values are gathered from the members' own records, and the series may have further members that aren't given here. A pair of members is compared in the methods that have both. The methods disagree on it if two put it in opposite orders, each by more than any stated margin, and it's otherwise too close to tell if one is within that margin. Signs are counted likewise. A percentage is null where the mean size is within the margin. Agreement between methods doesn't show that they're right.", "quantities": [{"quantity": "the barrier from the start, in eV", "methods_and_checks": ["Plane-wave PAW DFT, with waves that fade out about a cutoff of 510 eV and end at 561, the one k-point (¼, ¼, ¼) and 0.01 eV of Gaussian smearing. A learned potential proposed each route, and r²SCAN and HSE06 each relaxed its ends and its elastic band, unless a member's note says otherwise. The other hybrids are single points on HSE06's path, and the other functionals on r²SCAN's. Each member has its own lowest route, so the partner atoms can differ, as well as what the series changes. A route has a start and an end. Each is this route's own local minimum, with the reactants or the products side by side, and their lowest form can lie well under it. Against 10 measured activation energies of H₂'s reaction with dangling bonds and of the H's loss, with zero-point terms, HSE06 was 0.35 eV off on average (16% of their size). That missed our marks, but beat predicting no change between like cases. The others' mean misses were: HISS 0.36 eV (17%), r²SCAN 0.39 eV (18%). At the Si and Ge of a channel, its barriers counted from H₂ in the gas were on average 0.33 eV too low (21%), and its energies to free an H atom 0.48 eV too high (18%). Some of the measured barriers count from H₂ dissolved in the oxide, which could move that first error by 0.1 eV (6%) either way. Those are all in Si, SiGe, SiC or SiO₂, and no other material's, passivant's or step's energy was checked."], "members": [{"member": "H that leaves", "note": "The step is H in the O vacancy → the vacancy + H on a nearby anion, in a cell of charge +1. In HSE06 and r²SCAN an atom over 5 Å away moves by over 0.4 Å between the ends, so the energies may include a change in the stack itself. In r²SCAN another route's end, with the products placed otherwise, lies 0.30 eV under this one's, so the barrier from there is that much higher. The two paths differ in whether Ga6–O93 changes, so some of the functionals' spread may come from that.", "HSE06": 1.15, "HISS": 1.31, "r²SCAN": 1.08}, {"member": "a proton that strips its H", "note": "The step is H in the O vacancy + H on a nearby anion → the vacancy + H₂, in a cell of charge +2. The two functionals' paths differ, so only the values on HSE06's are given here. In r²SCAN another route's start, with the reactants placed otherwise, lies 0.72 eV under this one's, so the barrier from there is that much higher. The two paths differ in whether O67–Hf155, Hf175–O189, Zn44–O230, O67–Hf145, O125–Hf155, Hf149–H262 and Ga36–O102 change, so some of the functionals' spread may come from that. HSE06's start relaxed to another structure than r²SCAN's, with an atom over 0.7 Å away, so their reaction energies and the barriers from there can't be compared.", "HSE06": 0.78, "HISS": 0.93}], "agreement": {"margin": 0.05, "all methods": {"on_each_member's_sign": {"agree": 2, "disagree": 0}, "on_each_pair's_order": {"agree": 1, "disagree": 0}}, "HISS against HSE06": {"on_each_member's_sign": {"agree": 2, "disagree": 0}, "on_each_pair's_order": {"agree": 1, "disagree": 0}, "mean_difference": 0.155, "mean_absolute_difference_as_percent_of_the_mean_size": 16.1, "mean_absolute_difference_in_changes_between_members_as_percent_of_their_mean_size": 2.7}}}, {"quantity": "the reverse barrier, in eV", "methods_and_checks": ["Plane-wave PAW DFT, with waves that fade out about a cutoff of 510 eV and end at 561, the one k-point (¼, ¼, ¼) and 0.01 eV of Gaussian smearing. A learned potential proposed each route, and r²SCAN and HSE06 each relaxed its ends and its elastic band, unless a member's note says otherwise. The other hybrids are single points on HSE06's path, and the other functionals on r²SCAN's. Each member has its own lowest route, so the partner atoms can differ, as well as what the series changes. A route has a start and an end. Each is this route's own local minimum, with the reactants or the products side by side, and their lowest form can lie well under it. Against 10 measured activation energies of H₂'s reaction with dangling bonds and of the H's loss, with zero-point terms, HSE06 was 0.35 eV off on average (16% of their size). That missed our marks, but beat predicting no change between like cases. The others' mean misses were: HISS 0.36 eV (17%), r²SCAN 0.39 eV (18%). At the Si and Ge of a channel, its barriers counted from H₂ in the gas were on average 0.33 eV too low (21%), and its energies to free an H atom 0.48 eV too high (18%). Some of the measured barriers count from H₂ dissolved in the oxide, which could move that first error by 0.1 eV (6%) either way. Those are all in Si, SiGe, SiC or SiO₂, and no other material's, passivant's or step's energy was checked."], "members": [{"member": "H that leaves", "note": "The step is H in the O vacancy → the vacancy + H on a nearby anion, in a cell of charge +1. In HSE06 and r²SCAN an atom over 5 Å away moves by over 0.4 Å between the ends, so the energies may include a change in the stack itself. In r²SCAN another route's end, with the products placed otherwise, lies 0.30 eV under this one's, so the barrier from there is that much higher. The two paths differ in whether Ga6–O93 changes, so some of the functionals' spread may come from that.", "HSE06": 0.27, "HISS": 0.28, "r²SCAN": 0.19}, {"member": "a proton that strips its H", "note": "The step is H in the O vacancy + H on a nearby anion → the vacancy + H₂, in a cell of charge +2. In r²SCAN another route's start, with the reactants placed otherwise, lies 0.72 eV under this one's, so the barrier from there is that much higher. The two paths differ in whether O67–Hf155, Hf175–O189, Zn44–O230, O67–Hf145, O125–Hf155, Hf149–H262 and Ga36–O102 change, so some of the functionals' spread may come from that. HSE06's start relaxed to another structure than r²SCAN's, with an atom over 0.7 Å away, so their reaction energies and the barriers from there can't be compared.", "HSE06": 0.17, "HISS": 0.21, "r²SCAN": 0.19}], "agreement": {"margin": 0.05, "all methods": {"on_each_member's_sign": {"agree": 2, "disagree": 0}, "on_each_pair's_order": {"agree": 0, "disagree": 0, "too_close_to_tell": 1}}, "HISS against HSE06": {"on_each_member's_sign": {"agree": 2, "disagree": 0}, "on_each_pair's_order": {"agree": 1, "disagree": 0}, "mean_difference": 0.025, "mean_absolute_difference_as_percent_of_the_mean_size": 11.4, "mean_absolute_difference_in_changes_between_members_as_percent_of_their_mean_size": 30.0}, "r²SCAN against HSE06": {"on_each_member's_sign": {"agree": 2, "disagree": 0}, "on_each_pair's_order": {"agree": 0, "disagree": 0, "too_close_to_tell": 1}, "mean_difference": -0.03, "mean_absolute_difference_as_percent_of_the_mean_size": 22.7, "mean_absolute_difference_in_changes_between_members_as_percent_of_their_mean_size": 100.0}}}, {"quantity": "the reaction energy, in eV", "methods_and_checks": ["Plane-wave PAW DFT, with waves that fade out about a cutoff of 510 eV and end at 561, the one k-point (¼, ¼, ¼) and 0.01 eV of Gaussian smearing. A learned potential proposed each route, and r²SCAN and HSE06 each relaxed its ends and its elastic band, unless a member's note says otherwise. The other hybrids are single points on HSE06's path, and the other functionals on r²SCAN's. Each member has its own lowest route, so the partner atoms can differ, as well as what the series changes. A route has a start and an end. Each is this route's own local minimum, with the reactants or the products side by side, and their lowest form can lie well under it. Against 10 measured activation energies of H₂'s reaction with dangling bonds and of the H's loss, with zero-point terms, HSE06 was 0.35 eV off on average (16% of their size). That missed our marks, but beat predicting no change between like cases. The others' mean misses were: HISS 0.36 eV (17%), r²SCAN 0.39 eV (18%). At the Si and Ge of a channel, its barriers counted from H₂ in the gas were on average 0.33 eV too low (21%), and its energies to free an H atom 0.48 eV too high (18%). Some of the measured barriers count from H₂ dissolved in the oxide, which could move that first error by 0.1 eV (6%) either way. Those are all in Si, SiGe, SiC or SiO₂, and no other material's, passivant's or step's energy was checked."], "members": [{"member": "H that leaves", "note": "The step is H in the O vacancy → the vacancy + H on a nearby anion, in a cell of charge +1. In HSE06 and r²SCAN an atom over 5 Å away moves by over 0.4 Å between the ends, so the energies may include a change in the stack itself. In r²SCAN another route's end, with the products placed otherwise, lies 0.30 eV under this one's, so the barrier from there is that much higher. The two paths differ in whether Ga6–O93 changes, so some of the functionals' spread may come from that.", "HSE06": 0.88, "HISS": 1.03, "r²SCAN": 0.89}, {"member": "a proton that strips its H", "note": "The step is H in the O vacancy + H on a nearby anion → the vacancy + H₂, in a cell of charge +2. The two functionals' paths differ, so only the values on HSE06's are given here. In r²SCAN another route's start, with the reactants placed otherwise, lies 0.72 eV under this one's, so the barrier from there is that much higher. The two paths differ in whether O67–Hf155, Hf175–O189, Zn44–O230, O67–Hf145, O125–Hf155, Hf149–H262 and Ga36–O102 change, so some of the functionals' spread may come from that. HSE06's start relaxed to another structure than r²SCAN's, with an atom over 0.7 Å away, so their reaction energies and the barriers from there can't be compared.", "HSE06": 0.61, "HISS": 0.72}], "agreement": {"margin": 0.05, "all methods": {"on_each_member's_sign": {"agree": 2, "disagree": 0}, "on_each_pair's_order": {"agree": 1, "disagree": 0}}, "HISS against HSE06": {"on_each_member's_sign": {"agree": 2, "disagree": 0}, "on_each_pair's_order": {"agree": 1, "disagree": 0}, "mean_difference": 0.13, "mean_absolute_difference_as_percent_of_the_mean_size": 17.4, "mean_absolute_difference_in_changes_between_members_as_percent_of_their_mean_size": 14.8}}}]}